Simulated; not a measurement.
{"fragment": "CH3", "formula": "CH3", "face": "η₂-CuAl(001)", "about": "Part of a network of reactions for the thermal atomic layer deposition of CuAl on itself. The slab was cut from the crystal at rev-vdW-DF2's lattice (a = 12.064, b = 4.085, c = 6.914 Å), and is 11.3 Å thick, with its lowest 70% of atoms held and Al and Cu outermost. That cell is monoclinic, with β = 124.9°. In rev-vdW-DF2 it had the lowest surface energy of 43 endings of 6 low-index faces that aren't polar, each in its smallest cell, at chemical potentials midway between those of the film's equilibria with its two neighbouring solids. In rev-vdW-DF2's tests of this slab with Cl, CO and an adatom, a finer k-mesh than the energies' moved an energy of adsorption by up to 0.02 eV (1.6%), a wider cell (where the site was the same) by 0.01 eV (1.1%), and more held layers by 0.05 eV (3.6%), where the percentages are of those energies' mean size. The film is taken to be this form of the crystal, though it may grow in another, or be amorphous.", "method": "Plane-wave PAW DFT. rev-vdW-DF2 made the structures and vibrations, from starts that learned potentials proposed, and r²SCAN+rVV10, optB88-vdW and RPBE are single points on those structures. optB88-vdW is close kin to rev-vdW-DF2, so their agreement shows little, and RPBE has no dispersion, so it binds large fragments too weakly. A star marks what is adsorbed. Each fragment is alone in its cell on a clean face, where a film that grows is crowded and rough. Energies are electronic, with no zero-point energy unless they say so. The slab is Al60Cu55, with its lowest 80 atoms held, in a cell of 1.23 nm² by 27.5 Å, with a dipole correction. Its k-mesh is 2×2 shifted for structures and 3×3 shifted for energies, which are extrapolated from a Gaussian smearing of 0.2 eV. Each energy had a search for lower electronic states. rev-vdW-DF2's also tested for a magnet, and the other methods have spin only where it found one. Free molecules and solids were relaxed in rev-vdW-DF2 too, in cells and meshes of their own, and each method has one cutoff for them and the slab. Atoms count as bonded within 1.22 times the sum of their covalent radii plus 0.1 Å, and hollows of different stacking aren't told apart. Wavenumbers are with the slab held still, so by the reduced mass the stretch of a bond to one of its atoms is too low, by up to about half where that atom is much the lighter.", "search": "The learned potential PET-MAD relaxed 32 starts, which were made by docking it at random sites. It then tried 16 changes to the lowest. Another learned potential relaxed 96 more starts. DFT relaxed 2 of the proposed structures.", "known_errors": ["Against 9 binding energies of H, O and small molecules on Ru, Rh and Ir, derived from measurements, the mean absolute error was 0.33 eV (29% of the mean size) in rev-vdW-DF2, 0.49 (43%) in r²SCAN+rVV10, 0.33 (29%) in optB88-vdW and 0.29 (25%) in RPBE. In rev-vdW-DF2, all of them were too strong. RPBE's error is mostly that of NH₃ and two alkanes, which it binds too weakly or not at all. In rev-vdW-DF2, 7 differences between them of over 0.2 eV (0.61 on average) were 25% off, and 100% had the right sign. So rev-vdW-DF2 missed our pass mark (0.2 eV and 25%, with differences under 50% off and 85% right in sign). Trends between faces are barely tested. No measured case had a halogen, a precursor or a large ligand, or was on Mo or a compound.", "A random 75 early fragments were searched again, about three times as hard and from another seed. In rev-vdW-DF2 that found a state over 0.1 eV lower (3% of a mean formation energy) in 6 of them, by at most 0.8 eV. The larger ones among them had had about 50 to 65 starts on PET-MAD, where later ones have 112."], "adsorption_energy_eV": {"reaction": "CH3(g) → CH3*", "unpaired_electrons_in_the_gas": 1, "rev-vdW-DF2": -2.46, "r²SCAN+rVV10": -2.31, "optB88-vdW": -2.5, "RPBE": -2.09, "range": "0.41 eV, 18% of their mean size (0.19 eV without RPBE)", "signs": "agree"}, "formation_energy_eV": {"reaction": "CH4(g) → CH3* + 0.5 H2(g)", "rev-vdW-DF2": 0.0, "r²SCAN+rVV10": 0.03, "optB88-vdW": -0.08, "RPBE": 0.28, "range": "0.36 eV, of values near zero (0.11 eV without RPBE)", "signs": "differ, but only by RPBE's"}, "desorption": {"about": "Whole, by detailed balance with an ideal gas, assuming that every collision sticks with no barrier, on 15 sites a nm². It may react sooner. The adsorbate's atoms vibrate harmonically on a rigid slab, with imaginary modes and those under 50 cm⁻¹ raised to that, which understates the entropy of what is loosely bound.", "°C": [200, 300, 400], "rev-vdW-DF2_zero_point_change_on_adsorbing_eV": 0.13, "free_energy_of_adsorption_at_10_Pa_eV": {"rev-vdW-DF2": [-1.28, -1.06, -0.84], "r²SCAN+rVV10": [-1.13, -0.91, -0.68], "optB88-vdW": [-1.32, -1.09, -0.87], "RPBE": [-0.92, -0.69, -0.47]}, "log10_rate_constant_per_s": {"rev-vdW-DF2": [-9.4, -5.0, -2.0], "r²SCAN+rVV10": [-7.8, -3.7, -0.9], "optB88-vdW": [-9.7, -5.3, -2.2], "RPBE": [-5.4, -1.8, 0.8], "range": [4.3, 3.5, 3.0], "range_without_RPBE": [1.9, 1.6, 1.3]}}, "in_rev-vdW-DF2": {"bonded": "C to 1 Al", "bonds_to_the_slab_Å": {"C1–Al(s)": [1.99]}, "own_bonds_Å": {"C1–H2": 1.1, "C1–H3": 1.1, "C1–H4": 1.1}, "bader_charge_e": -0.72, "bader_charges_e": {"C1": -0.68, "H2": -0.01, "H3": -0.02, "H4": -0.02}, "work_function_eV": {"clean": 4.09, "with_it": 4.24}, "largest_move_of_a_slab_atom_Å": 0.39, "wavenumbers_cm-1": "79 98 115 472 623 627 1151 1383 1392 2919 2997 2998", "structure_Å": "C1 0.00 0.00 2.24; H2 -0.41 -0.75 2.94; H3 -0.48 0.96 2.47; H4 1.08 0.10 2.45; Al(s) -0.33 -0.55 0.36"}, "run_times": ["a search for a fragment's poses with the learned potential PET-MAD (119 atoms): 209 s on 16 vCPUs (Intel Xeon).", "relaxations with a learned potential, and not DFT (119 atoms): 9 s on one shared H100.", "rev-vdW-DF2 relaxation of a slab, 3 runs (115 to 119 atoms): 109 to 242 s each on 16 vCPUs (Intel Xeon).", "rev-vdW-DF2 single point on a slab, with a search for lower electronic states, 3 runs (115 to 119 atoms): 61 to 764 s each on 16 vCPUs (Intel Xeon).", "r²SCAN+rVV10 single point on a slab, with a search for lower electronic states, 2 runs (115 to 119 atoms): 171 to 291 s each on 16 vCPUs (AMD EPYC).", "optB88-vdW single point on a slab, with a search for lower electronic states, 2 runs (115 to 119 atoms): 91 to 266 s each on 16 vCPUs (AMD EPYC, Intel Xeon).", "RPBE single point on a slab, with a search for lower electronic states, 2 runs (115 to 119 atoms): 43 to 57 s each on 16 vCPUs (AMD EPYC).", "rev-vdW-DF2 force constants of an adsorbate by finite differences in the DFT code (119 atoms): 937 s on 16 vCPUs (Intel Xeon)."]}